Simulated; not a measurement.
{"formula": "Cs3Tm3PaS8", "space_group": "R-3m", "property": "relaxed structure and formation energy", "method": {"name": "r²SCAN+rVV10", "program": "our DFT code", "known_error": "On compounds of Pa to Cm in our tests, with or without rVV10, it missed over 50 measured formation enthalpies by 0.07 to 0.08 eV per atom and 147 volumes by 2.2% on average. Its competing phases and elements may have used any of our builds. Put on one zero, their energies agreed within 0.13 meV per atom in nine of ten, but about one magnetic run in fifty ended in another state."}, "notes": ["A learned potential took the relaxation's first steps, and DFT finished it. No distortion of lower symmetry was looked for, except any that an order of spins or orbitals brings, so the crystal may be unstable against one.", "The values with spin–orbit coupling rest on a further run, with no atom moved and the spins started along c. All the others leave it out. With Pa to Cm we haven't tested the coupling's effect on the formation energy against measurement, and it can differ much between functionals and between programs.", "The hull is built from a list of measured and predicted phases of these elements, in the same method. Most of those were relaxed by a learned potential and then loosely by DFT, which in a few left the potential's cell as it was.", "A label such as S1 counts that element's sites, in the structure's order.", "Our list of phases has no other structure of this formula, so none was compared.", "Few compounds of Pa have been made, so a missing competing phase is likelier than usual.", "Tm is calculated as trivalent, with its 4f electrons held in the core, so their moment and levels are left out. Its PAW file is pslibrary's, regenerated with an added f projector that was set by agreement with VASP.", "Holding 4f in the core leaves false steps in formation energy from one lanthanide to the next. The energy above the hull mostly cancels these steps. A frozen 4f shell overstates the lanthanides' contraction. In our r²SCAN tests against measured cells, insulators' volumes were typically 2% too large with Pr or Nd and 1 to 2% too small with Dy to Tm, against 0.5% too large with Y, La or Lu. Tm's empty 4f level may really lie below the conduction band, and narrow the gap.", "A partly filled 5f shell has several states in r²SCAN, and a calculation can end in one that is up to 0.1 eV per atom above the lowest, with another gap and another ranking of the magnetic orders.", "The moments on protactinium are the spins alone, without the orbital moment, which opposes the spin and is usually as large or larger. The real moments on protactinium, and their order, may be quite different, or they may vanish.", "Protactinium has no stable isotope, so this crystal is radioactive.", "Its gap is called direct or indirect in the zone of the magnetic cell, which is twice as large as the crystal's primitive cell and folds its bands. r²SCAN puts the filled 5f levels of protactinium too high and the empty ones too low, so the real gap may be much wider than r²SCAN's.", "In our tests on compounds of Th, Pa and U, spin–orbit coupling's change in the formation energy was up to 0.08 eV per atom more positive in VASP than in our DFT code.", "Its values with spin–orbit coupling are our DFT code's without it, plus the changes that VASP finds in r²SCAN, since our DFT code can't add it with our PAW files that hold 4f electrons in the core.", "r²SCAN+rVV10 can choose the wrong magnetic order, or give one to a crystal that really has none."], "caution": "Some of these results are doubtful; see the notes after them.", "values": {"formation_energy_eV_per_atom": -2.129, "energy_above_hull_meV_per_atom": 2, "band_gap_eV": 0.43, "gap_is_direct": true, "least_direct_gap_eV": 0.43, "density_g_per_cm3": 5.18, "volume_Å3_per_atom": 29.76, "magnetic_order_without_4f_moments": "antiferromagnetic", "kind_of_order_is_decided_in_this_method": false, "net_moment_without_4f_moments_μB_per_formula_unit": 0.0, "formation_energy_with_spin_orbit_eV_per_atom": -2.117, "band_gap_with_spin_orbit_eV": 0.34, "dimensions_of_bonding": 3, "is_polar": false, "nearest_neighbours_Å": {"Tm–S": 2.71, "Pa–S": 2.74, "Cs–S": 3.48}, "neighbours": {"Cs": "6 S at 3.48 Å", "Tm": "6 S (2 at 2.71 and 4 at 2.72 Å) [TmS₆ octahedron, angles 86 to 94°]", "Pa": "6 S at 2.74 Å [PaS₆ octahedron, angles 86 to 94°]", "S1": "3 Tm at 2.71 Å and 3 Cs at 3.48 Å", "S2": "2 Tm at 2.72 Å, 1 Pa at 2.74 Å and 2 Cs at 3.48 Å"}, "shortest_distances_of_other_pairs_Å": {"Cs–Cs": 3.98, "Tm–Tm": 3.98, "Tm–Pa": 3.98}, "lowest_mixture_of_other_formulas": [{"formula": "CsTmS2", "space_group": "P6_3/mmc", "share_of_atoms": 0.4, "formation_energy_eV_per_atom": -2.178, "structure_is_from": "the Materials Project"}, {"formula": "Cs2Pa2S5", "space_group": "Cmce", "share_of_atoms": 0.3, "formation_energy_eV_per_atom": -1.855, "structure_is_from": "OQMD"}, {"formula": "CsTm3S5", "space_group": "Pnma", "share_of_atoms": 0.3, "formation_energy_eV_per_atom": -2.346, "structure_is_by_analogy": true}], "energy_above_that_mixture_meV_per_atom": 2}, "structure": {"cell": {"a": 7.969, "c": 24.347}, "sites": [["Cs", "9d", 0.5, 0, 0.5], ["Tm", "9e", 0.5, 0, 0], ["Pa", "3a", 0, 0, 0], ["S", "6c", 0, 0, 0.2741], ["S", "18h", 0.1652, 0.8348, 0.6068]], "relaxed_in": "r²SCAN+rVV10", "before_relaxation": {"source": "a calculated one from the Alexandria database", "space_group": "R-3m", "cell": {"a": 8.053, "c": 24.581}, "sites": [["Cs", "9d", 0.5, 0, 0.5], ["Tm", "9e", 0.5, 0, 0], ["Pa", "3a", 0, 0, 0], ["S", "6c", 0, 0, 0.2744], ["S", "18h", 0.1664, 0.8336, 0.6077]]}}, "notes_on_the_results": {"notes": ["Through its 6 S, Tm shares edges with 4 Tm and 2 Pa. Through its 6 S, Pa shares edges with 6 Tm. That count leaves out Cs.", "The formation energy is relative to bcc Cs, hcp Tm (taken without spin, though weak 5d moments would lower that metal by about 25 meV per atom in r²SCAN with 4f frozen), tetragonal Pa and orthorhombic S₈.", "The magnetic order is undecided, since the lowest states are too close to rank with confidence. The spins lie 8.0 Å or more apart and hardly couple, so they would be paramagnetic at all but the lowest temperatures.", "The gap depends on the order: in r²SCAN+rVV10 and on the same k-points, another state, with a net moment of 1.0 μB per formula unit, has a gap that is 0.06 eV narrower.", "In VASP's r²SCAN, the gap with spin–orbit coupling is 0.44 eV, against 0.52 eV without it. Spin–orbit coupling changes the gap by at most a third, and on average narrows the direct gaps by under a third of the least one, so the bands are taken not to be inverted by it. Its band edges weren't searched for again with spin–orbit coupling, so its gap with that may be too wide."]}, "run_times": {"relaxation_and_ground_state": ["The learned potential PET-OMat, first guess at the structure, which DFT may not use (15 atoms): 7 s on 4 vCPUs (AMD EPYC).", "Our DFT code, r²SCAN+rVV10 single point, 3 runs (15 atoms): from 14 s (50 k-points, light settings) to 31 s (25 k-points, spin-polarised) on 4 vCPUs (Intel Xeon), summing to 68 s.", "Our DFT code, r²SCAN+rVV10 single point, 7 runs (spin-polarised): from 7 s (15 atoms, 108 k-points) to 72 s (30 atoms, 54 k-points) on 16 vCPUs, summing to 2.9 min.", "Our DFT code, r²SCAN+rVV10 relaxation (15 atoms, 50 k-points, spin-polarised, 5 steps): 20 s on 16 vCPUs (Intel Xeon).", "Our DFT code, r²SCAN+rVV10 single point with band energies, 2 runs (30 atoms, 54 k-points, spin-polarised): 47 s (bands at 19 k-points) and 77 s (bands at 85 k-points) on 16 vCPUs (AMD EPYC)."]}}